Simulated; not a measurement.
{"formula": "RbLaGeSe4", "space_group": "P2_1", "property": "effective masses", "method": {"name": "r²SCAN+rVV10 without spin–orbit coupling or phonons, as the bare bands' conductivity masses, averaged over each edge's carriers at 300 K", "program": "The DFT code and BoltzTraP2 26.3.1", "known_error": "In our tests against HSE06 with spin–orbit coupling, r²SCAN's mean masses were 8% off for the electrons of 12 semiconductors and 13% off for the holes of nine, which were mostly too light."}, "notes": ["A carrier's mass is the harmonic mean over directions.", "The distance to the next band is the least at one k-point, among the states within 0.1 eV of the edge.", "Coordinates of k are in the reciprocal axes of the conventional cell.", "The remaining notes are on the crystal's structure and ground state.", "The gap in r²SCAN+rVV10 is typically 20 to 30% too narrow, by our tests."], "values": {"electron_mass_mₑ": 0.9, "electron_masses_by_direction_mₑ": {"along b": 0.43, "at 6° from a": 1.3, "at 6° from the normal to the ab plane": 4.2}, "electron_density_of_states_mass_mₑ": 1.2, "effective_density_of_conduction_states_at_300_K_per_cm3": 3.3e+19, "conduction_bottom_at": "zone-boundary point k = (0.5, 0, 0)", "distance_to_the_next_conduction_band_eV": 0.23, "hole_mass_mₑ": 0.67, "hole_masses_by_direction_mₑ": {"along b": 0.25, "at 3° from a": 3.0, "at 3° from the normal to the ab plane": 14}, "hole_density_of_states_mass_mₑ": 1.7, "effective_density_of_valence_states_at_300_K_per_cm3": 5.4e+19, "valence_top_at": "Γ", "distance_to_the_next_valence_band_eV": 0.22}, "structure": {"cell": {"a": 6.879, "b": 7.067, "c": 9.292, "beta": 108.65}, "sites": [["Rb", "2a", 0.2411, 0, 0.4371], ["La", "2a", 0.2663, 0.9863, 0.9466], ["Ge", "2a", 0.2898, 0.5163, 0.1821], ["Se", "2a", 0.0846, 0.5625, 0.9271], ["Se", "2a", 0.095, 0.5151, 0.3456], ["Se", "2a", 0.4655, 0.2618, 0.772], ["Se", "2a", 0.4953, 0.2433, 0.2154]], "relaxed_in": "r²SCAN+rVV10", "starting_structure": "a calculated one from the Open Quantum Materials Database"}, "ground_state": {"method": "r²SCAN+rVV10", "program": "dft", "energy_above_hull_meV_per_atom": 0, "magnetic_order": "none"}, "run_times": {"this_property": ["r²SCAN+rVV10 single point with band energies, 6 runs (14 atoms, 24 k-points): from 19 s (bands at 42 k-points) to 90 s (bands at 320 k-points) on 16 vCPUs (Intel Xeon), summing to 6.2 min.", "BoltzTraP2, band interpolation and Boltzmann transport (14 atoms, 6 bands, 693 irreducible k-points): 22 s on 4 vCPUs (AMD EPYC).", "Together these used 1.7 vCPU-hours."]}}